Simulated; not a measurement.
{"material": "Ba₀.₅Ca₀.₅Sn₀.₅Ti₀.₅O₃/Ba₀.₅Sr₀.₅TiO₃ on DyScO₃(001)", "family": "junctions of perovskite oxides", "design": {"substrate": "DyScO3", "face": "001", "first": "Ba0.5Ca0.5Sn0.5Ti0.5O3", "second": "Ba0.5Sr0.5TiO3"}, "junction": "Ba₀.₅Ca₀.₅Sn₀.₅Ti₀.₅O₃/Ba₀.₅Sr₀.₅TiO₃ on DyScO₃(001)", "structure": "perovskite", "substrate": "DyScO₃", "face": "(001)", "method": {"program": "dft", "version": "0.2.0 for most permittivities and relaxations of superlattices", "settings": "PAW at 520 eV. Each layer is relaxed in r²SCAN as a strained bulk crystal. Its band edges are those of a dielectric-dependent hybrid, which is PBE0 with its share of exact exchange set once to the inverse of the layer's electronic permittivity in r²SCAN. r²SCAN adds the shifts from a finer k-mesh and from spin–orbit coupling. The potentials at the atoms of an r²SCAN superlattice line up the two layers, whose middles are held while the interfaces relax, and the barriers are the mean of its two interfaces'."}, "check_against_measurements": {"summary": "The barrier for holes was compared with five measured junctions (Schafranek et al., 2011; Treske et al., 2015; Baniecki et al., 2017; Kim et al., 2019; Hoffmann et al., 2026), which are too few for a verdict. Two of the five are photoemission values that their authors think 0.3 and 0.4 eV too small, and two more junctions were left out since laboratories disagree. Its mean error was 0.58 eV in a value, more than the measured values' mean size of 0.34 eV, and 0.43 eV in a change between two junctions, which beats predicting no change (0.73 eV) only through one of the five. Two barriers calculated as 1.1 eV were measured as 0.16 and 0.30 eV, and one calculated as −0.54 eV as 0.15 eV. HSE06, which hadn't been chosen beforehand, did better on the same five, with 0.37 eV in a value and 0.16 eV in a change. The barrier for electrons did worse than predicting no change, with a mean error of 1.2 eV on six junctions, whose values were derived from valence offsets and gaps, or from tunnelling fits that their authors call underestimates (Kim et al., 2017 and 2019; Cho et al., 2021). Alloys and the gaps are unchecked.", "properties": {"barrier for holes": {"bar": "missed, with too few cases, an error in a change of 0.43 eV, against a bar of 0.35 and 0.73 for predicting no change, and an error in a value of 0.58 eV, against a bar of 0.17", "least_change_taken_as_resolved": "0.75 eV"}}, "failed": {"barrier for electrons": "an error in a change of 0.83 eV, against a bar of 0.13 and 0.27 for predicting no change"}}, "warnings": "An alloy is one small ordered cell, the interfaces are undoped, and the atoms don't vibrate. Whether a layer could be grown, or would relax its strain, separate or take another structure, is untested. Each bulk layer keeps a centre of inversion, so a ferroelectric is calculated unpolarised. The superlattice's free planes can polarise. In five junctions with a titanate, barring their moves in the plane changed the r²SCAN line-up by up to 0.05 eV. Relaxed in the DFT code's r²SCAN, eleven alloys' lattice constants lay from 0.1% below to 0.8% above the interpolated ones, so an alloy's strains can be out by that much. Two B cations in equal amounts are in rock-salt order, whose gap may be far from a random alloy's. The layers share an AO plane at one interface and a BO₂ plane at the other, and the barriers are the mean of the two. Those planes leave no charge even where the cations' valences differ, so any electron gas is left out.", "definitions": "The barrier for electrons is the second layer's conduction edge less the first's, and that for holes is the first's valence edge less the second's. Of the four methods, the last is the result, and the only one that the check against measurements speaks of. The substrate only sets the lattice in the plane. Strain is positive under tension, against a lattice that in an alloy is interpolated linearly between calculated ones.", "barriers_from_the_first_layer_into_the_second_eV": {"r²SCAN": {"electrons": -1.068, "holes": -0.262}, "HSE06": {"electrons": -1.09, "holes": -0.322}, "dielectric-dependent hybrid": {"electrons": -1.225, "holes": -0.554}, "that hybrid with spin–orbit coupling": {"electrons": -1.235, "holes": -0.557}}, "calculated_alignment": "straddling (type I)", "layers": [{"material": "Ba₀.₅Ca₀.₅Sn₀.₅Ti₀.₅O₃", "is_an_ordered_model_of_an_alloy": true, "strains_along_the_cell_vectors_in_the_plane_percent": [-0.96, -0.96], "principal_strains_in_the_plane_percent": [-0.96, -0.96], "strain_along_the_growth_percent": 1.43, "mean_bonds_A": {"Sn–O": 2.054, "Ti–O": 1.963}, "mean_B_O_B_angles_degrees": {"in the plane": 163.5, "across the plane": 162.3}, "electronic_permittivity_r2scan": 4.7, "share_of_exact_exchange": 0.213, "orbitals_of_the_edges_r2scan": {"valence": {"O 2p": 0.986, "Ti 3d": 0.007}, "conduction": {"O 2s": 0.083, "O 2p": 0.073, "Sn 5s": 0.168, "Ti 4s": 0.005, "Ti 3d": 0.669}}, "gap_eV": {"r²SCAN": 3.542, "HSE06": 4.689, "dielectric-dependent hybrid": 5.082, "that hybrid with spin–orbit coupling": 5.082}, "structure_before_relaxing_A": {"symbols": ["O", "O", "O", "O", "O", "O", "O", "O", "O", "O", "O", "O", "Sn", "Ti", "Ti", "Sn", "Ba", "Ca", "Ba", "Ca"], "cell": [[5.567, 0.0, 0.0], [0.0, 5.567, 0.0], [0.0, 0.0, 7.99618]], "positions": [[1.252575, 1.530925, -0.199887], [4.036075, 1.252575, 0.199887], [1.530925, 4.314425, -0.199887], [4.314425, 4.036075, 0.199887], [0.278375, 0.0, 1.999045], [2.505125, 2.7835, 1.999045], [1.252575, 1.530925, 4.197977], [4.036075, 1.252575, 3.798203], [1.530925, 4.314425, 4.197977], [4.314425, 4.036075, 3.798203], [-0.278375, 0.0, 5.997135], [3.061875, 2.7835, 5.997135], [0.0, 0.0, 0.0], [2.7835, 2.7835, 0.0], [0.0, 0.0, 3.99809], [2.7835, 2.7835, 3.99809], [2.7835, 0.0, 1.999045], [0.0, 2.7835, 1.999045], [2.7835, 0.0, 5.997135], [0.0, 2.7835, 5.997135]]}, "structure_after_relaxing_A": {"symbols": ["O", "O", "O", "O", "O", "O", "O", "O", "O", "O", "O", "O", "Sn", "Ti", "Ti", "Sn", "Ba", "Ca", "Ba", "Ca"], "cell": [[5.567, 0.0, 0.0], [-0.0, 5.567, 0.0], [-0.00317, -0.002848, 8.063815]], "positions": [[1.225753, 1.609193, 7.76881], [4.016815, 1.310391, 0.012722], [1.547015, 4.253761, 8.051092], [4.338076, 3.95496, 0.295005], [0.134652, 0.282165, 2.058813], [2.498798, 2.647987, 1.973157], [1.169741, 1.553362, 4.326865], [4.092201, 1.231776, 4.043132], [1.471629, 4.332376, 4.020683], [4.394089, 4.01079, 3.736949], [5.429177, -0.285013, 6.005001], [3.065032, 2.916165, 6.090657], [-0.0, 0.0, -0.0], [2.7835, 2.7835, -0.0], [-0.001585, -0.001424, 4.031907], [2.781915, 2.782076, 4.031907], [2.826864, -0.045145, 2.01592], [0.065567, 2.715477, 2.015971], [2.736966, 0.042297, 6.047895], [-0.068737, 2.848676, 6.047844]]}}, {"material": "Ba₀.₅Sr₀.₅TiO₃", "is_an_ordered_model_of_an_alloy": true, "strains_along_the_cell_vectors_in_the_plane_percent": [-0.34, -0.34], "principal_strains_in_the_plane_percent": [-0.34, -0.34], "strain_along_the_growth_percent": 0.21, "mean_bonds_A": {"Ti–O": 1.972}, "mean_B_O_B_angles_degrees": {"in the plane": 178.2, "across the plane": 180.0}, "electronic_permittivity_r2scan": 5.84, "share_of_exact_exchange": 0.171, "orbitals_of_the_edges_r2scan": {"valence": {"O 2p": 0.999}, "conduction": {"Ti 3d": 1.0}}, "gap_eV": {"r²SCAN": 2.212, "HSE06": 3.278, "dielectric-dependent hybrid": 3.304, "that hybrid with spin–orbit coupling": 3.29}, "structure_before_relaxing_A": {"symbols": ["O", "O", "O", "O", "O", "O", "O", "O", "O", "O", "O", "O", "Ti", "Ti", "Ti", "Ti", "Ba", "Sr", "Ba", "Sr"], "cell": [[5.567, 0.0, 0.0], [0.0, 5.567, 0.0], [0.0, 0.0, 7.916166]], "positions": [[1.252575, 1.530925, -0.197899], [4.036075, 1.252575, 0.197899], [1.530925, 4.314425, -0.197899], [4.314425, 4.036075, 0.197899], [0.278357, 0.0, 1.979042], [2.505143, 2.7835, 1.979042], [1.252575, 1.530925, 4.155982], [4.036075, 1.252575, 3.760184], [1.530925, 4.314425, 4.155982], [4.314425, 4.036075, 3.760184], [-0.278357, 0.0, 5.937125], [3.061857, 2.7835, 5.937125], [0.0, 0.0, 0.0], [2.7835, 2.7835, 0.0], [0.0, 0.0, 3.958083], [2.7835, 2.7835, 3.958083], [2.7835, 0.0, 1.979042], [0.0, 2.7835, 1.979042], [2.7835, 0.0, 5.937125], [0.0, 2.7835, 5.937125]]}, "structure_after_relaxing_A": {"symbols": ["O", "O", "O", "O", "O", "O", "O", "O", "O", "O", "O", "O", "Ti", "Ti", "Ti", "Ti", "Ba", "Sr", "Ba", "Sr"], "cell": [[5.567, 0.0, 0.0], [0.0, 5.567, 0.0], [0.0, 0.0, 7.916547]], "positions": [[1.370544, 1.412952, 7.91645], [4.196571, 1.413063, 0.000208], [1.370429, 4.153937, 7.916339], [4.196456, 4.154048, 9.7e-05], [5.8e-05, -0.00025, 1.979137], [2.783119, 2.783636, 1.979137], [1.370544, 1.412952, 3.958371], [4.196571, 1.413063, 3.958066], [1.370429, 4.153937, 3.958481], [4.196456, 4.154048, 3.958177], [5.566942, 0.00025, 5.93741], [2.783881, 2.783364, 5.93741], [0.0, 0.0, 0.0], [2.7835, 2.7835, 0.0], [0.0, 0.0, 3.958274], [2.7835, 2.7835, 3.958274], [2.783615, -0.000231, 1.979137], [0.000244, 2.783505, 1.979137], [2.783385, 0.000231, 5.93741], [-0.000244, 2.783495, 5.93741]]}}], "superlattice": {"thicknesses_A": {"Ba₀.₅Ca₀.₅Sn₀.₅Ti₀.₅O₃": 22.2, "Ba₀.₅Sr₀.₅TiO₃": 25.7}, "atoms_held": [1, 3, 6, 8, 11, 14, 17, 20, 23, 26, 29, 31, 34, 36, 39, 42, 45, 48, 51, 53, 56, 59, 63, 66, 70, 73, 76, 79, 82, 85, 89, 92, 95, 98, 102, 105, 108, 111, 115, 118], "structure_before_relaxing_A": {"symbols": ["O", "O", "O", "O", "O", "O", "O", "O", "O", "O", "O", "O", "O", "O", "O", "O", "O", "O", "O", "O", "O", "O", "O", "O", "O", "O", "O", "O", "O", "O", "O", "O", "O", "Sn", "Sn", "Sn", "Ti", "Ti", "Ti", "Ti", "Ti", "Sn", "Sn", "Sn", "Ba", "Ba", "Ba", "Ca", "Ca", "Ca", "Ba", "Ba", "Ca", "Ca", "Ca", "O", "O", "O", "O", "O", "O", "O", "O", "O", "O", "O", "O", "O", "O", "O", "O", "O", "O", "O", "O", "O", "O", "O", "O", "O", "O", "O", "O", "O", "O", "O", "O", "O", "O", "O", "O", "O", "O", "O", "Ti", "Ti", "Ti", "Ti", "Ti", "Ti", "Ti", "Ti", "Ti", "Ti", "Ti", "Ti", "Ti", "Ba", "Ba", "Ba", "Sr", "Sr", "Sr", "Ba", "Ba", "Ba", "Ba", "Sr", "Sr", "Sr"], "cell": [[5.567, 0.0, 0.0], [-0.0, 5.567, 0.0], [-0.008718, -0.007832, 47.904269]], "positions": [[1.220206, 1.604209, 47.609264], [1.225753, 1.609193, 7.76881], [1.222583, 1.606345, 15.832625], [4.013645, 1.307543, 8.076537], [4.010475, 1.304695, 16.140352], [1.541468, 4.248777, 47.891546], [1.547015, 4.253761, 8.051092], [1.543845, 4.250913, 16.114907], [4.334906, 3.952112, 8.35882], [4.331736, 3.949264, 16.422635], [0.134652, 0.282165, 2.058813], [0.131482, 0.279317, 10.122628], [0.128312, 0.276469, 18.186443], [2.498798, 2.647987, 1.973157], [2.495628, 2.645139, 10.036972], [2.492458, 2.642291, 18.100787], [1.169741, 1.553362, 4.326865], [1.166571, 1.550514, 12.39068], [1.163401, 1.547666, 20.454495], [4.092201, 1.231776, 4.043132], [4.089031, 1.228928, 12.106947], [4.085861, 1.22608, 20.170762], [1.471629, 4.332376, 4.020683], [1.468459, 4.329528, 12.084498], [1.465289, 4.32668, 20.148313], [4.394089, 4.01079, 3.736949], [4.390919, 4.007942, 11.800764], [4.387749, 4.005094, 19.864579], [5.429177, 5.281987, 6.005001], [5.426007, 5.279139, 14.068816], [3.065032, 2.916165, 6.090657], [3.061862, 2.913317, 14.154472], [3.058692, 2.910469, 22.218287], [0.0, -0.0, 0.0], [5.56383, 5.564152, 8.063815], [5.56066, 5.561304, 16.12763], [2.78033, 2.780652, 8.063815], [2.77716, 2.777804, 16.12763], [5.565415, 5.565576, 4.031907], [5.562245, 5.562728, 12.095722], [5.559075, 5.55988, 20.159537], [2.781915, 2.782076, 4.031907], [2.778745, 2.779228, 12.095722], [2.775575, 2.77638, 20.159537], [2.826864, 5.521855, 2.01592], [2.823694, 5.519007, 10.079735], [2.820524, 5.516159, 18.14355], [0.065567, 2.715477, 2.015971], [0.062397, 2.712629, 10.079786], [0.059227, 2.709781, 18.143601], [2.736966, 0.042297, 6.047895], [2.733796, 0.039449, 14.11171], [5.498263, 2.848676, 6.047844], [5.495093, 2.845828, 14.111659], [5.491923, 2.84298, 22.175474], [1.361827, 1.40512, 24.154531], [1.361827, 1.40512, 32.071078], [1.361827, 1.40512, 39.987625], [4.187853, 1.405231, 24.154836], [4.187853, 1.405231, 32.071383], [4.187853, 1.405231, 39.98793], [4.196571, 1.413063, 0.000208], [1.361712, 4.146105, 24.15442], [1.361712, 4.146105, 32.070967], [1.361712, 4.146105, 39.987514], [4.187738, 4.146216, 24.154725], [4.187738, 4.146216, 32.071272], [4.187738, 4.146216, 39.987819], [4.196456, 4.154048, 9.7e-05], [5.558341, 5.558918, 26.133765], [5.558341, 5.558918, 34.050312], [5.558341, 5.558918, 41.966859], [2.774402, 2.775804, 26.133765], [2.774402, 2.775804, 34.050312], [2.774402, 2.775804, 41.966859], [1.361827, 1.40512, 28.112999], [1.361827, 1.40512, 36.029546], [1.361827, 1.40512, 43.946093], [4.187853, 1.405231, 28.112694], [4.187853, 1.405231, 36.029241], [4.187853, 1.405231, 43.945788], [1.361712, 4.146105, 28.113109], [1.361712, 4.146105, 36.029656], [1.361712, 4.146105, 43.946203], [4.187738, 4.146216, 28.112805], [4.187738, 4.146216, 36.029352], [4.187738, 4.146216, 43.945899], [5.558225, 5.559418, 22.175491], [5.558225, 5.559418, 30.092038], [5.558225, 5.559418, 38.008585], [5.558225, 5.559418, 45.925132], [2.775164, 2.775532, 30.092038], [2.775164, 2.775532, 38.008585], [2.775164, 2.775532, 45.925132], [5.558283, 5.559168, 24.154628], [5.558283, 5.559168, 32.071175], [5.558282, 5.559168, 39.987722], [2.774782, 2.775668, 24.154628], [2.774782, 2.775668, 32.071175], [2.774782, 2.775668, 39.987722], [2.7835, 2.7835, -0.0], [5.558283, 5.559168, 28.112902], [5.558283, 5.559168, 36.029449], [5.558283, 5.559168, 43.945996], [2.774782, 2.775668, 28.112902], [2.774782, 2.775668, 36.029449], [2.774782, 2.775668, 43.945996], [2.774898, 5.558937, 26.133765], [2.774898, 5.558937, 34.050312], [2.774898, 5.558937, 41.966859], [5.558526, 2.775673, 26.133765], [5.558527, 2.775673, 34.050312], [5.558527, 2.775673, 41.966859], [2.774668, 5.559399, 22.175491], [2.774668, 5.559399, 30.092038], [2.774668, 5.559399, 38.008585], [2.774668, 5.559399, 45.925132], [5.558039, 2.775663, 30.092038], [5.558038, 2.775663, 38.008585], [5.558038, 2.775663, 45.925132]]}, "structure_after_relaxing_A": {"symbols": ["O", "O", "O", "O", "O", "O", "O", "O", "O", "O", "O", "O", "O", "O", "O", "O", "O", "O", "O", "O", "O", "O", "O", "O", "O", "O", "O", "O", "O", "O", "O", "O", "O", "Sn", "Sn", "Sn", "Ti", "Ti", "Ti", "Ti", "Ti", "Sn", "Sn", "Sn", "Ba", "Ba", "Ba", "Ca", "Ca", "Ca", "Ba", "Ba", "Ca", "Ca", "Ca", "O", "O", "O", "O", "O", "O", "O", "O", "O", "O", "O", "O", "O", "O", "O", "O", "O", "O", "O", "O", "O", "O", "O", "O", "O", "O", "O", "O", "O", "O", "O", "O", "O", "O", "O", "O", "O", "O", "O", "Ti", "Ti", "Ti", "Ti", "Ti", "Ti", "Ti", "Ti", "Ti", "Ti", "Ti", "Ti", "Ti", "Ba", "Ba", "Ba", "Sr", "Sr", "Sr", "Ba", "Ba", "Ba", "Ba", "Sr", "Sr", "Sr"], "cell": [[5.567, 0.0, 0.0], [0.0, 5.567, 0.0], [-0.008718, -0.007832, 47.904269]], "positions": [[1.292176, 1.535166, 47.777363], [1.225753, 1.609193, 7.76881], [1.222883, 1.604789, 15.835474], [4.013645, 1.307543, 8.076537], [4.007248, 1.302887, 16.141995], [1.506807, 4.21171, 47.908202], [1.547015, 4.253761, 8.051092], [1.545374, 4.252529, 16.110751], [4.334906, 3.952112, 8.35882], [4.332669, 3.946408, 16.427276], [0.112842, 0.253195, 2.088964], [0.131482, 0.279317, 10.122628], [0.119686, 0.271088, 18.191655], [2.53236, 2.670264, 2.002449], [2.495628, 2.645139, 10.036972], [2.490148, 2.651709, 18.104266], [1.163125, 1.56336, 4.325148], [1.166571, 1.550514, 12.39068], [1.126349, 1.578911, 20.437566], [4.087241, 1.224375, 4.056787], [4.089031, 1.228928, 12.106947], [4.054391, 1.20998, 20.171715], [1.483971, 4.341995, 4.034051], [1.468459, 4.329528, 12.084498], [1.470269, 4.35266, 20.161074], [4.407002, 3.999777, 3.76335], [4.390919, 4.007942, 11.800764], [4.388965, 4.00016, 19.926331], [5.429771, 5.281761, 6.013634], [5.426007, 5.279139, 14.068816], [3.065582, 2.916619, 6.100679], [3.061862, 2.913317, 14.154472], [3.003015, 2.863853, 22.210309], [0.003627, -0.006018, 0.038776], [5.56383, 5.564152, 8.063815], [5.559228, 5.560383, 16.130908], [2.78033, 2.780652, 8.063815], [2.77523, 2.778127, 16.126046], [5.561553, 5.556889, 4.049083], [5.562245, 5.562728, 12.095722], [5.56016, 5.577883, 20.172153], [2.785761, 2.783416, 4.050196], [2.778745, 2.779228, 12.095722], [2.75886, 2.775877, 20.158784], [2.819996, 5.526674, 2.019579], [2.823694, 5.519007, 10.079735], [2.819574, 5.513686, 18.146917], [0.073001, 2.699965, 2.042282], [0.062397, 2.712629, 10.079786], [0.050693, 2.708467, 18.171823], [2.735758, 0.04384, 6.055231], [2.733796, 0.039449, 14.11171], [5.497325, 2.847603, 6.055942], [5.495093, 2.845828, 14.111659], [5.442751, 2.847112, 22.244966], [1.38947, 1.417681, 24.048667], [1.361827, 1.40512, 32.071078], [1.339642, 1.384397, 39.971025], [4.24652, 1.40366, 24.135772], [4.187853, 1.405231, 32.071383], [4.175333, 1.385606, 39.982905], [4.064033, 1.350176, 0.020497], [1.386729, 4.125057, 24.136121], [1.361712, 4.146105, 32.070967], [1.345227, 4.129475, 39.979007], [4.222501, 4.153031, 24.242494], [4.187738, 4.146216, 32.071272], [4.170006, 4.125395, 39.992102], [4.29936, 3.986965, 0.236878], [5.602536, 5.594966, 26.134883], [5.558341, 5.558918, 34.050312], [5.569636, 5.552154, 41.959768], [2.770424, 2.745586, 26.118466], [2.774402, 2.775804, 34.050312], [2.745345, 2.749943, 41.947502], [1.393702, 1.412859, 28.132827], [1.361827, 1.40512, 36.029546], [1.360159, 1.366957, 43.976677], [4.217708, 1.402673, 28.108408], [4.187853, 1.405231, 36.029241], [4.197615, 1.380604, 43.922687], [1.395188, 4.141886, 28.107429], [1.361712, 4.146105, 36.029656], [1.362543, 4.103304, 43.926318], [4.218433, 4.153154, 28.084586], [4.187738, 4.146216, 36.029352], [4.173579, 4.118164, 43.87343], [5.478941, 5.376384, 22.169161], [5.560272, 5.552017, 30.09329], [5.558225, 5.559418, 38.008585], [5.498422, 5.456751, 45.876841], [2.797334, 2.781242, 30.088878], [2.775164, 2.775532, 38.008585], [2.853766, 2.81993, 45.913508], [5.474772, 5.557054, 24.12289], [5.558283, 5.559168, 32.071175], [5.586491, 5.603667, 39.97253], [2.695879, 2.790912, 24.155243], [2.774782, 2.775668, 32.071175], [2.802921, 2.813498, 39.991864], [2.768593, 2.764092, 0.02983], [5.494209, 5.562535, 28.095965], [5.558283, 5.559168, 36.029449], [5.555757, 5.62168, 43.913757], [2.699097, 2.773479, 28.117801], [2.774782, 2.775668, 36.029449], [2.785808, 2.843767, 43.947077], [2.749752, 5.560522, 26.132223], [2.774898, 5.558937, 34.050312], [2.778714, 5.576962, 41.949966], [5.506561, 2.774008, 26.134902], [5.558527, 2.775673, 34.050312], [5.573582, 2.811663, 41.945729], [2.734598, 5.586197, 22.198868], [2.764086, 5.559019, 30.094733], [2.774668, 5.559399, 38.008585], [2.763597, 5.579995, 45.886216], [5.532422, 2.777307, 30.09778], [5.558038, 2.775663, 38.008585], [5.553259, 2.799361, 45.881873]]}}, "run_times": ["r²SCAN relaxation of a strained layer in the DFT code, 4 runs (20 atoms): 38 to 108 s each on 16 vCPUs (AMD EPYC, Intel Xeon).", "r²SCAN bands and permittivity of a strained layer in the DFT code, 2 runs (20 atoms): 67 to 89 s each on 16 vCPUs (AMD EPYC).", "r²SCAN, HSE06, dielectric-dependent hybrid and spin–orbit levels of a strained layer in the DFT code, 2 runs (20 atoms): 150 to 318 s each on 16 vCPUs (AMD EPYC, Intel Xeon).", "r²SCAN relaxation of the superlattice (120 atoms): 439 s on 16 vCPUs (Intel Xeon)."]}